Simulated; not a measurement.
{"formula": "ZnTiF6", "space_group": "Fm-3m", "property": "relaxed structure and formation energy", "method": {"name": "r²SCAN", "program": "dft", "known_error": "On oxides and halides in our tests, it missed measured formation enthalpies by 0.07 eV per atom and volumes by 1% on average. Its competing phases and elements may have used any of our builds. Put on one zero, their energies agreed within 0.13 meV per atom in nine of ten, but about one magnetic run in fifty ended in another state."}, "notes": ["A learned potential took the relaxation's first steps, and DFT finished it. No distortion of lower symmetry was looked for, except any that an order of spins or orbitals brings, so the crystal may be unstable against one.", "The hull is built from a list of measured and predicted phases of these elements, in the same method. Most of those were relaxed by a learned potential and then loosely by DFT, which in a few left the potential's cell as it was.", "In our tests the cohesive energies of 22 transition metals missed by 0.4 eV per atom on average, and a compound carries its elements' errors in proportion.", "The formation energy is relative to hcp Zn, ω-Ti (lower in r²SCAN than its usual form) and F₂ molecules.", "The gap of a halide in r²SCAN is typically 25 to 35% too narrow, by our tests."], "values": {"formation_energy_eV_per_atom": -3.276, "energy_above_hull_meV_per_atom": 8, "cohesive_energy_eV_per_atom": 4.7, "band_gap_eV": 4.74, "gap_is_direct": true, "least_direct_gap_eV": 4.74, "density_g_per_cm3": 3.24, "volume_Å3_per_atom": 14.58, "magnetic_order": "none", "dimensions_of_bonding": 3, "is_polar": false, "nearest_neighbours_Å": {"Ti–F": 1.87, "Zn–F": 2.01}, "neighbours": {"Zn": "6 F at 2.01 Å [ZnF₆ octahedron]", "Ti": "6 F at 1.87 Å [TiF₆ octahedron]", "F": "1 Ti at 1.87 Å and 1 Zn at 2.01 Å (Ti–F–Zn 180°)"}, "shortest_distances_of_other_pairs_Å": {"Zn–Ti": 3.88}, "lowest_mixture_of_other_formulas": [{"formula": "TiF4", "space_group": "Pnma", "share_of_atoms": 0.625, "formation_energy_eV_per_atom": -3.623, "structure_is_from": "the Materials Project"}, {"formula": "ZnF2", "space_group": "P4_2/mnm", "share_of_atoms": 0.375, "formation_energy_eV_per_atom": -2.591, "structure_is_from": "the Materials Project"}], "energy_above_that_mixture_meV_per_atom": -40}, "structure": {"cell": {"a": 7.756}, "sites": [["Zn", "4a", 0, 0, 0], ["Ti", "4b", 0.5, 0.5, 0.5], ["F", "24e", 0.2591, 0, 0]], "relaxed_in": "r²SCAN", "before_relaxation": {"source": "a calculated one from the Open Quantum Materials Database", "space_group": "Fm-3m", "cell": {"a": 7.69}, "sites": [["Zn", "4a", 0, 0, 0], ["Ti", "4b", 0.5, 0.5, 0.5], ["F", "24e", 0.2573, 0, 0]]}}, "notes_on_the_results": {"notes": ["Through its 6 F, Zn shares corners with 6 Ti. Through its 6 F, Ti shares corners with 6 Zn.", "The crystal lies 8 meV per atom above another structure of this formula, one from the Materials Project in space group R-3. That structure has a formation energy of −3.285 eV per atom and 13.1 Å³ per atom, and is listed with 8 atoms in its primitive cell. On its own mesh of k-points, that structure's gap is 4.7 eV in r²SCAN.", "The relaxed crystal is itself among the listed phases, one built by analogy.", "No moments survive from a start with parallel spins.", "The band gap is direct, at L."]}, "run_times": {"relaxation_and_ground_state": ["The learned potential PET-MAD, first guess at the structure, which DFT may not use (8 atoms): 11 s on 4 vCPUs (AMD EPYC).", "r²SCAN single point, 2 runs (8 atoms): 4 s (5×5×5 k-mesh, spin-polarised) and 4 s (7×7×7 k-mesh) on 4 vCPUs (AMD EPYC).", "r²SCAN relaxation (8 atoms, 5×5×5 k-mesh, 5 steps): 4 s on 4 vCPUs (AMD EPYC).", "r²SCAN single point with band energies, 2 runs (8 atoms, 5×5×5 k-mesh): 3 s (bands at 34 k-points) and 4 s (bands at 24 k-points) on 4 vCPUs (AMD EPYC).", "Together these used 2.0 vCPU-minutes."]}}